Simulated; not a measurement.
{"formula": "La6SbAs2P3", "space_group": "C2/m", "property": "plasma frequency and Fermi velocity", "method": {"name": "r²SCAN+rVV10", "program": "The DFT code and BoltzTraP2 26.3.1", "known_error": "In our tests on 28 metals, its plasma frequencies missed the measured ones by 13% in the median and were mostly too high, most of all in the magnets Fe and FeSn, at 1.7 and 2.6 times the measured."}, "notes": ["BoltzTraP2 interpolated the bands from 3692 irreducible k-points. The sums over the Fermi surface are at 300 K, without spin–orbit coupling. The plasma frequency is Drude's, unscreened. All electrons are taken to have one mean free path λ, which isn't calculated. Correlations that make electrons heavier are left out."], "caution": "Some of these results are doubtful; see the notes after them.", "values": {"plasma_frequency_eV": 0.67, "rms_fermi_velocity_1e5_m_per_s": 3.54, "resistivity_times_mean_free_path_1e-16_ohm_m2": 411, "lowest_plasma_frequency_eV": 0.61, "highest_plasma_frequency_eV": 0.74, "resistivity_times_mean_free_path_along_best_axis_1e-16_ohm_m2": 332, "resistivity_times_mean_free_path_along_worst_axis_1e-16_ohm_m2": 505}, "structure": {"cell": {"a": 19.029, "b": 4.358, "c": 8.744, "beta": 103.35}, "sites": [["La", "4i", 0.1663, 0, 0.586], ["La", "4i", 0.172, 0, 0.0834], ["La", "4i", 0.4991, 0, 0.264], ["Sb", "2a", 0, 0, 0], ["As", "4i", 0.3328, 0, 0.6654], ["P", "2c", 0, 0, 0.5], ["P", "4i", 0.3336, 0, 0.1681]], "relaxed_in": "r²SCAN+rVV10", "starting_structure": "a calculated one from the Alexandria database"}, "ground_state": {"method": "r²SCAN+rVV10", "program": "dft", "energy_above_hull_meV_per_atom": 22, "magnetic_order": "none"}, "notes_on_the_results": {"notes": ["The plasma frequency is 0.74 eV along b, 0.64 at 4° from the normal to the ab plane and 0.61 at 4° from a, with a root mean square of 0.67. On their own k-mesh, these sums have 0.040 states per eV and atom at the Fermi level.", "The resistivity times λ is 332 × 10⁻¹⁶ Ω m² along b, 433 at 4° from c and 505 at 4° from the normal to the bc plane, with a harmonic mean of 411.", "In this method it has few carriers, whose number rests on a slight overlap of the bands, so these figures are only rough.", "The remaining notes are on the crystal's structure and ground state.", "The ground state's bands, in r²SCAN+rVV10, touch or overlap only slightly, and that functional can close a real gap."]}, "run_times": {"this_property": ["r²SCAN+rVV10 single point with band energies, 10 runs (12 atoms, 135 k-points): from 18 s (bands at 69 k-points) to 2.0 min (bands at 1,846 k-points) on 16 vCPUs (AMD EPYC), summing to 8.4 min.", "BoltzTraP2, band interpolation and Boltzmann transport, 4 runs (12 atoms, 8 bands): from 3 s (69 irreducible k-points) to 7 s (1,171 irreducible k-points) on 4 vCPUs (AMD EPYC), summing to 16 s.", "BoltzTraP2, band interpolation and Boltzmann transport (12 atoms, 8 bands, 3,692 irreducible k-points): 45 s on 32 vCPUs (AMD EPYC).", "Together these used 2.7 vCPU-hours."]}}